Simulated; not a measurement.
{"material": "Ni₂In on β-Ga₂O₃(100)", "family": "contacts to zinc oxide and gallium oxide", "design": {"semiconductor": "beta-Ga2O3", "face": "(100)", "contact": "Ni2In"}, "name": "Ni₂In on β-Ga₂O₃(100)", "semiconductor": "beta-Ga2O3", "semiconductor_face": "(100)", "contact": "Ni2In", "contact_structure": "relaxed from COD 7063465", "contact_space_group": "P6_3/mmc", "spin": "none, so any magnetic order is left out", "terminating_element": null, "segregated_element": null, "method": "Periodic cells of alternating semiconductor and contact, each with two interfaces and its own orientation of the contact, which takes the strain. The learned potential PET-MAD chose each cell's endings and arrangement. The DFT code then relaxed all but the semiconductor's middle in r²SCAN (PAW, 480 eV). A barrier joins r²SCAN's Fermi level to the bulk's HSE06 band edges through the electrostatic potential in that middle. It and the interface energy are means of the cell's two interfaces. The interface energy is against the bulk semiconductor and the strained contact, whose strain energy is the learned potential's, at the chemical potentials given, which are in the middle of any range that is left free, and against the pure element for any added atoms. That with no reservoir has each cell at the potentials that favour it least, of those that the two crystals allow. A relaxation has settled once its forces are under 0.12 eV/Å and the next step promises under 0.03 eV, or once they are under 0.35 eV/Å and two steps have gained under 0.03 eV.", "check_against_measurements": {"summary": "This method failed its comparison with measurements on such contacts. Against published electron barriers of 28 contacts on ZnO and β-Ga₂O₃, it was 0.57 eV off (root mean square), and 0.28 eV too low on average. The difference between two contacts was 0.75 eV off, which is worse than the 0.25 eV of predicting none, as it makes barriers vary with the metal far more than measured ones do. Compounds and interface energies are unchecked. That comparison came before the search was made to favour stoichiometric faces, and a rerun of most of its cases was still worse than predicting none. The calculated gaps of ZnO and β-Ga₂O₃ are only 2.50 and 4.19 eV, against a measured 3.35 (as quoted in Allen's thesis, University of Canterbury, 2008) and 4.88 (as quoted by Mock et al., Physical Review B 96, 245205, 2017), so hole barriers are probably too low. So these values are this method's, and aren't known to be a real contact's.", "properties": {}}, "notes": ["every interface is clean and at 0 K; the search lets the outer 3 to 4 Å of each crystal mix, which for a reactive metal can take up most or all of the contact, as that may be only 11 Å thick", "the search is short and can miss the lowest arrangement, and the barriers have no image lowering or band bending", "the k-mesh is shifted to leave out the zone's centre, so states at a band's very edge aren't sampled; a negative barrier means that the Fermi level lies in the band, and its size is rough", "in choosing the cells, any more or less O than a stoichiometric face has was priced at whichever end of the semiconductor's range of chemical potentials favours it least"], "caution": "Some of these results are doubtful; see the notes after them.", "electron_barrier_eV": -0.08, "hole_barrier_eV": 4.26, "hse06_band_gap_eV": 4.19, "interface_energy_J_per_m2": 0.97, "interface_energy_with_no_reservoir_J_per_m2": 0.99, "values_are": "means over the cells", "cells_without_a_result": 0, "barrier_standard_error_eV": 0.19, "barrier_standard_error_is": "from the 0.27 eV by which such a contact's cells usually scatter", "chemical_potentials_against_the_elements_eV": {"Ga": -2.61, "O": -1.74, "Ni": -0.01, "In": -0.02}, "cells": [{"contact_face": "(10-11)", "contact_strains_percent": [1.0, -3.5], "area_angstrom2": 52.9, "formula": "Ga48In23Ni30O72", "electron_barrier_eV": -0.06, "hole_barrier_eV": 4.25, "interface_energy_J_per_m2": 0.93, "rough_electron_barriers_at_the_semiconductors_upper_and_lower_faces_from_the_field_in_its_middle_eV": [0.04, -0.16], "k_mesh": [4, 4, 1], "largest_force_eV_per_angstrom": 0.055, "relaxation_settled": true, "thickest_mixed_layer_angstrom": 0.0, "contact_atoms": 53, "contact_atoms_over_3.6_angstrom_from_the_semiconductors": 41, "structure_from_the_learned_potential": {"lattice_angstrom": [[3.038, 5.808, 0.0], [-6.077, 5.808, 0.0], [-1.564, 4.227, 39.723]], "species": ["Ni", "Ni", "In", "In", "In", "In", "Ni", "Ni", "Ni", "Ni", "Ni", "Ni", "In", "In", "In", "In", "In", "In", "O", "O", "O", "O", "O", "O", "Ga", "Ga", "Ga", "Ga", "Ga", "Ga", "O", "O", "O", "O", "O", "O", "Ga", "Ga", "Ga", "Ga", "Ga", "Ga", "O", "O", "O", "O", "O", "O", "O", "O", "O", "O", "O", "O", "Ga", "Ga", "Ga", "Ga", "Ga", "Ga", "O", "O", "O", "O", "O", "O", "Ga", "Ga", "Ga", "Ga", "Ga", "Ga", "O", "O", "O", "O", "O", "O", "O", "O", "O", "O", "O", "O", "Ga", "Ga", "Ga", "Ga", "Ga", "Ga", "O", "O", "O", "O", "O", "O", "Ga", "Ga", "Ga", "Ga", "Ga", "Ga", "O", "O", "O", "O", "O", "O", "O", "O", "O", "O", "O", "O", "Ga", "Ga", "Ga", "Ga", "Ga", "Ga", "O", "O", "O", "O", "O", "O", "Ga", "Ga", "Ga", "Ga", "Ga", "Ga", "O", "O", "O", "O", "O", "O", "In", "In", "In", "In", "Ni", "In", "Ni", "Ni", "Ni", "Ni", "Ni", "In", "In", "In", "In", "Ni", "Ni", "Ni", "Ni", "Ni", "Ni", "Ni", "Ni", "In", "In", "Ni", "Ni", "In", "In", "Ni", "Ni", "Ni", "Ni", "Ni", "Ni"], "cartesian_positions_angstrom": [[-4.529, 4.37, -16.934], [-1.433, 1.474, -16.964], [1.634, 4.514, -16.969], [-1.42, 7.436, -16.938], [-1.487, 4.246, -16.891], [-4.726, 7.128, -16.912], [-3.197, 8.657, -15.414], [-0.038, 2.801, -15.229], [0.086, 5.924, -15.352], [-2.922, 5.867, -15.424], [-2.803, 2.786, -15.257], [2.861, 5.919, -15.174], [-4.542, 4.329, -14.202], [1.488, 4.317, -13.724], [-1.486, 4.432, -13.723], [-4.516, 7.182, -13.662], [-1.526, 7.319, -13.727], [-1.53, 1.446, -13.502], [-1.522, 1.657, -11.1], [-1.514, 7.473, -11.07], [-4.552, 7.471, -11.074], [1.527, 4.216, -11.048], [-1.524, 4.213, -11.033], [-1.524, 10.022, -11.018], [0.01, 2.953, -10.752], [-3.061, 2.971, -10.746], [-3.023, 8.755, -10.753], [-4.555, 5.847, -10.089], [-1.518, 5.856, -10.09], [1.522, 5.845, -10.087], [0.004, 5.87, -9.071], [-3.034, 5.872, -9.066], [-0.001, 0.076, -9.068], [-0.001, 2.903, -8.89], [-3.034, 2.895, -8.884], [-3.04, 8.712, -8.885], [1.519, 2.939, -7.824], [-1.518, 2.941, -7.82], [-1.519, 8.747, -7.824], [-3.037, 5.77, -7.057], [-3.038, 11.577, -7.055], [0.001, 5.769, -7.055], [1.52, 4.57, -7.036], [-1.517, 4.571, -7.034], [-4.556, 4.571, -7.039], [1.52, 7.151, -6.913], [-1.516, 7.151, -6.914], [-4.557, 7.151, -6.913], [-3.038, 5.96, -5.084], [0.0, 0.152, -5.083], [0.001, 5.961, -5.084], [-3.038, 8.578, -4.931], [0.0, 2.77, -4.931], [0.0, 8.578, -4.931], [-1.519, 7.369, -4.864], [-4.557, 7.369, -4.864], [-1.519, 1.561, -4.864], [-3.038, 4.38, -4.054], [-3.038, 10.188, -4.054], [0.0, 4.38, -4.054], [-1.519, 4.423, -3.02], [-4.557, 4.423, -3.02], [1.519, 4.423, -3.02], [-1.519, 7.234, -2.931], [-4.557, 7.234, -2.931], [1.519, 7.234, -2.931], [0.0, 7.276, -1.897], [-3.038, 7.276, -1.897], [0.0, 1.469, -1.897], [-1.519, 4.288, -1.087], [-1.519, 10.096, -1.087], [1.519, 4.288, -1.087], [0.0, 3.079, -1.02], [-3.038, 3.079, -1.02], [-3.038, 8.886, -1.02], [0.0, 5.69, -0.913], [-3.038, 5.69, -0.913], [-3.038, 11.498, -0.913], [-1.519, 4.504, 0.913], [-4.557, 4.504, 0.913], [1.519, 4.504, 0.913], [-1.519, 7.116, 1.02], [-4.557, 7.116, 1.02], [1.519, 7.116, 1.02], [0.0, 5.907, 1.087], [-3.038, 5.907, 1.087], [0.0, 0.099, 1.087], [-1.519, 2.918, 1.897], [-1.519, 8.726, 1.897], [1.519, 2.918, 1.897], [0.0, 2.961, 2.931], [-3.038, 2.961, 2.931], [-3.038, 8.769, 2.931], [0.0, 5.772, 3.02], [-3.038, 5.772, 3.02], [-3.038, 11.58, 3.02], [1.519, 5.814, 4.054], [-1.519, 5.814, 4.054], [-4.557, 5.814, 4.054], [0.0, 2.826, 4.864], [0.0, 8.634, 4.864], [-3.038, 8.634, 4.864], [-4.557, 7.424, 4.931], [-1.519, 1.616, 4.931], [-1.519, 7.424, 4.931], [1.52, 4.235, 5.084], [-1.519, 4.233, 5.084], [-1.519, 10.042, 5.082], [-3.036, 8.851, 6.914], [-3.04, 3.043, 6.916], [-0.0, 3.044, 6.915], [-3.037, 5.624, 7.029], [-0.004, 5.624, 7.035], [-3.038, 11.43, 7.038], [-4.557, 4.427, 7.051], [1.517, 4.428, 7.055], [-1.521, 4.425, 7.057], [-3.035, 7.253, 7.822], [-0.003, 7.253, 7.827], [-0.0, 1.448, 7.825], [1.517, 7.284, 8.88], [-4.552, 7.273, 8.884], [-1.522, 7.291, 8.895], [1.516, 4.314, 9.061], [-1.513, 10.124, 9.064], [-1.523, 4.337, 9.071], [-3.038, 10.162, 10.07], [-3.038, 4.34, 10.092], [0.0, 4.357, 10.102], [-1.49, 7.246, 10.765], [-4.591, 7.283, 10.752], [1.523, 7.266, 10.754], [-0.006, 2.714, 11.02], [0.013, 5.994, 11.026], [-0.006, 0.156, 11.045], [-3.05, 5.983, 11.055], [0.002, 8.536, 11.083], [-3.033, 8.542, 11.076], [-3.293, 8.758, 13.479], [-3.084, 5.755, 13.487], [-0.028, 0.168, 13.642], [-2.573, 2.9, 13.651], [0.049, 2.734, 13.82], [-0.255, 5.298, 14.02], [-1.53, 7.398, 14.775], [-1.556, 10.037, 14.952], [1.683, 4.279, 15.276], [-4.388, 7.249, 15.27], [1.36, 6.953, 15.295], [-0.142, 2.957, 16.446], [-2.719, 5.786, 16.581], [-0.193, 8.498, 16.686], [-2.938, 11.46, 16.83], [-2.876, 8.652, 16.685], [-0.058, 5.68, 16.786], [-4.361, 4.293, 18.212], [-1.546, 1.404, 18.068], [-1.57, 4.186, 18.297], [-4.401, 7.259, 18.065], [-1.504, 7.155, 18.382], [1.467, 4.154, 18.019], [0.186, 5.716, 19.638], [-2.97, 8.811, 19.642], [-3.032, 11.522, 19.7], [0.014, 8.594, 19.747], [-3.098, 5.668, 19.862], [-0.012, 2.611, 19.716], [-1.455, 4.14, 21.11], [-4.55, 7.176, 21.266], [1.526, 4.227, 21.346], [-1.452, 7.203, 21.17], [1.462, 7.168, 21.316], [-1.571, 10.103, 21.338]]}, "structure_relaxed_in_r2scan": {"lattice_angstrom": [[3.038, 5.808, 0.0], [-6.077, 5.808, 0.0], [-1.571, 4.194, 39.674]], "species": ["Ni", "Ni", "In", "In", "In", "In", "Ni", "Ni", "Ni", "Ni", "Ni", "Ni", "In", "In", "In", "In", "In", "In", "O", "O", "O", "O", "O", "O", "Ga", "Ga", "Ga", "Ga", "Ga", "Ga", "O", "O", "O", "O", "O", "O", "Ga", "Ga", "Ga", "Ga", "Ga", "Ga", "O", "O", "O", "O", "O", "O", "O", "O", "O", "O", "O", "O", "Ga", "Ga", "Ga", "Ga", "Ga", "Ga", "O", "O", "O", "O", "O", "O", "Ga", "Ga", "Ga", "Ga", "Ga", "Ga", "O", "O", "O", "O", "O", "O", "O", "O", "O", "O", "O", "O", "Ga", "Ga", "Ga", "Ga", "Ga", "Ga", "O", "O", "O", "O", "O", "O", "Ga", "Ga", "Ga", "Ga", "Ga", "Ga", "O", "O", "O", "O", "O", "O", "O", "O", "O", "O", "O", "O", "Ga", "Ga", "Ga", "Ga", "Ga", "Ga", "O", "O", "O", "O", "O", "O", "Ga", "Ga", "Ga", "Ga", "Ga", "Ga", "O", "O", "O", "O", "O", "O", "In", "In", "In", "In", "Ni", "In", "Ni", "Ni", "Ni", "Ni", "Ni", "In", "In", "In", "In", "Ni", "Ni", "Ni", "Ni", "Ni", "Ni", "Ni", "Ni", "In", "In", "Ni", "Ni", "In", "In", "Ni", "Ni", "Ni", "Ni", "Ni", "Ni"], "cartesian_positions_angstrom": [[-4.54, 4.37, -16.864], [-1.431, 1.478, -16.932], [1.64, 4.498, -16.924], [-1.464, 7.428, -16.896], [-1.482, 4.274, -16.863], [-4.693, 7.126, -16.861], [-3.218, 8.655, -15.315], [-0.021, 2.829, -15.236], [0.077, 5.92, -15.336], [-2.91, 5.866, -15.343], [-2.82, 2.808, -15.273], [2.841, 5.938, -15.146], [-4.553, 4.343, -14.15], [1.472, 4.342, -13.665], [-1.482, 4.422, -13.681], [-4.541, 7.194, -13.619], [-1.519, 7.322, -13.691], [-1.547, 1.476, -13.51], [-1.532, 1.651, -11.057], [-1.511, 7.47, -11.02], [-4.544, 7.45, -11.062], [1.539, 4.216, -11.008], [-1.535, 4.224, -10.991], [-1.516, 10.019, -10.978], [0.005, 2.948, -10.797], [-3.054, 2.961, -10.756], [-3.019, 8.75, -10.774], [-4.554, 5.843, -10.075], [-1.519, 5.855, -10.064], [1.522, 5.845, -10.072], [0.005, 5.865, -9.015], [-3.04, 5.872, -9.011], [0.002, 0.068, -9.018], [0.002, 2.902, -8.884], [-3.035, 2.898, -8.855], [-3.038, 8.71, -8.865], [1.517, 2.936, -7.835], [-1.51, 2.937, -7.831], [-1.521, 8.745, -7.824], [-3.038, 5.754, -7.059], [-3.038, 11.564, -7.06], [0.002, 5.755, -7.059], [1.519, 4.55, -6.976], [-1.516, 4.55, -6.974], [-4.558, 4.552, -6.971], [1.523, 7.15, -6.872], [-1.519, 7.148, -6.871], [-4.559, 7.152, -6.872], [-3.038, 5.967, -5.045], [-0.0, 0.16, -5.044], [0.002, 5.968, -5.045], [-3.038, 8.578, -4.931], [0.0, 2.77, -4.931], [0.0, 8.578, -4.931], [-1.519, 7.369, -4.864], [-4.557, 7.369, -4.864], [-1.519, 1.561, -4.864], [-3.038, 4.38, -4.054], [-3.038, 10.188, -4.054], [0.0, 4.38, -4.054], [-1.519, 4.423, -3.02], [-4.557, 4.423, -3.02], [1.519, 4.423, -3.02], [-1.519, 7.234, -2.931], [-4.557, 7.234, -2.931], [1.519, 7.234, -2.931], [0.0, 7.276, -1.897], [-3.038, 7.276, -1.897], [0.0, 1.469, -1.897], [-1.519, 4.288, -1.087], [-1.519, 10.096, -1.087], [1.519, 4.288, -1.087], [0.0, 3.079, -1.02], [-3.038, 3.079, -1.02], [-3.038, 8.886, -1.02], [0.0, 5.69, -0.913], [-3.038, 5.69, -0.913], [-3.038, 11.498, -0.913], [-1.519, 4.504, 0.913], [-4.557, 4.504, 0.913], [1.519, 4.504, 0.913], [-1.519, 7.116, 1.02], [-4.557, 7.116, 1.02], [1.519, 7.116, 1.02], [0.0, 5.907, 1.087], [-3.038, 5.907, 1.087], [0.0, 0.099, 1.087], [-1.519, 2.918, 1.897], [-1.519, 8.726, 1.897], [1.519, 2.918, 1.897], [0.0, 2.961, 2.931], [-3.038, 2.961, 2.931], [-3.038, 8.769, 2.931], [0.0, 5.772, 3.02], [-3.038, 5.772, 3.02], [-3.038, 11.58, 3.02], [1.519, 5.814, 4.054], [-1.519, 5.814, 4.054], [-4.557, 5.814, 4.054], [0.0, 2.826, 4.864], [0.0, 8.634, 4.864], [-3.038, 8.634, 4.864], [-4.557, 7.424, 4.931], [-1.519, 1.616, 4.931], [-1.519, 7.424, 4.931], [1.521, 4.227, 5.039], [-1.519, 4.225, 5.04], [-1.52, 10.035, 5.039], [-3.039, 8.849, 6.872], [-3.037, 3.045, 6.866], [0.004, 3.042, 6.872], [-3.039, 5.645, 6.958], [0.001, 5.643, 6.957], [-3.032, 11.456, 6.97], [-4.556, 4.441, 7.052], [1.523, 4.443, 7.055], [-1.518, 4.44, 7.057], [-3.042, 7.254, 7.83], [0.002, 7.254, 7.818], [0.006, 1.453, 7.842], [1.513, 7.288, 8.857], [-4.551, 7.275, 8.88], [-1.517, 7.295, 8.857], [1.522, 4.339, 9.005], [-1.512, 10.143, 9.005], [-1.522, 4.351, 9.009], [-3.034, 10.174, 10.048], [-3.035, 4.35, 10.064], [0.002, 4.372, 10.068], [-1.491, 7.252, 10.76], [-4.585, 7.296, 10.805], [1.525, 7.28, 10.771], [-0.012, 2.732, 10.937], [0.012, 6.002, 10.978], [-0.017, 0.163, 11.009], [-3.03, 5.98, 11.012], [-0.003, 8.548, 11.032], [-3.0, 8.559, 11.021], [-3.295, 8.734, 13.464], [-3.089, 5.752, 13.482], [-0.016, 0.172, 13.633], [-2.587, 2.891, 13.642], [0.036, 2.716, 13.84], [-0.256, 5.286, 14.004], [-1.532, 7.384, 14.78], [-1.567, 10.048, 14.947], [1.678, 4.263, 15.265], [-4.387, 7.264, 15.31], [1.361, 6.948, 15.294], [-0.139, 2.953, 16.468], [-2.715, 5.767, 16.559], [-0.196, 8.513, 16.669], [-2.953, 11.479, 16.804], [-2.878, 8.653, 16.679], [-0.061, 5.652, 16.753], [-4.381, 4.331, 18.182], [-1.594, 1.375, 18.065], [-1.587, 4.174, 18.295], [-4.361, 7.237, 18.059], [-1.488, 7.126, 18.37], [1.506, 4.163, 18.046], [0.171, 5.688, 19.641], [-2.938, 8.778, 19.639], [-3.031, 11.501, 19.693], [-0.008, 8.594, 19.747], [-3.094, 5.654, 19.864], [-0.003, 2.593, 19.663], [-1.439, 4.109, 21.106], [-4.584, 7.152, 21.27], [1.497, 4.164, 21.309], [-1.446, 7.16, 21.184], [1.482, 7.171, 21.276], [-1.565, 10.092, 21.349]]}}, {"contact_face": "(10-11)", "contact_strains_percent": [1.0, -3.5], "area_angstrom2": 52.9, "formula": "Ga48In22Ni32O72", "electron_barrier_eV": -0.09, "hole_barrier_eV": 4.28, "interface_energy_J_per_m2": 1.02, "k_mesh": [4, 4, 1], "largest_force_eV_per_angstrom": 0.081, "relaxation_settled": true, "thickest_mixed_layer_angstrom": 0.0, "contact_atoms": 54, "contact_atoms_over_3.6_angstrom_from_the_semiconductors": 42, "structure_from_the_learned_potential": {"lattice_angstrom": [[3.038, 5.808, 0.0], [-6.077, 5.808, 0.0], [-1.671, -1.468, 39.709]], "species": ["Ni", "Ni", "In", "In", "In", "In", "Ni", "Ni", "Ni", "Ni", "Ni", "Ni", "Ni", "In", "In", "In", "In", "In", "O", "O", "O", "O", "O", "O", "Ga", "Ga", "Ga", "Ga", "Ga", "Ga", "O", "O", "O", "O", "O", "O", "Ga", "Ga", "Ga", "Ga", "Ga", "Ga", "O", "O", "O", "O", "O", "O", "O", "O", "O", "O", "O", "O", "Ga", "Ga", "Ga", "Ga", "Ga", "Ga", "O", "O", "O", "O", "O", "O", "Ga", "Ga", "Ga", "Ga", "Ga", "Ga", "O", "O", "O", "O", "O", "O", "O", "O", "O", "O", "O", "O", "Ga", "Ga", "Ga", "Ga", "Ga", "Ga", "O", "O", "O", "O", "O", "O", "Ga", "Ga", "Ga", "Ga", "Ga", "Ga", "O", "O", "O", "O", "O", "O", "O", "O", "O", "O", "O", "O", "Ga", "Ga", "Ga", "Ga", "Ga", "Ga", "O", "O", "O", "O", "O", "O", "Ga", "Ga", "Ga", "Ga", "Ga", "Ga", "O", "O", "O", "O", "O", "O", "In", "In", "In", "In", "In", "Ni", "Ni", "Ni", "Ni", "Ni", "Ni", "Ni", "In", "In", "In", "In", "Ni", "Ni", "Ni", "Ni", "Ni", "Ni", "Ni", "Ni", "In", "In", "Ni", "Ni", "In", "In", "Ni", "Ni", "Ni", "Ni", "Ni", "Ni"], "cartesian_positions_angstrom": [[-4.603, 7.265, -16.759], [-1.402, 4.416, -16.82], [-1.318, 7.138, -16.881], [1.304, 4.285, -16.757], [-1.232, 1.718, -16.818], [-4.429, 4.437, -16.689], [-3.051, 8.628, -15.421], [-0.119, -0.039, -15.342], [-2.838, 2.986, -15.277], [-2.829, 5.896, -15.297], [-0.074, 5.695, -14.913], [-0.085, 3.089, -14.83], [-1.505, 10.193, -14.005], [-4.573, 7.042, -13.883], [-1.483, 7.588, -13.677], [1.86, 4.251, -13.577], [1.513, 7.21, -13.58], [-1.842, 4.48, -13.47], [-1.517, 7.458, -11.086], [-1.518, 1.663, -11.094], [-4.545, 7.477, -11.052], [-1.518, 4.226, -11.07], [1.524, 4.226, -11.062], [-1.526, 10.007, -10.961], [-3.026, 8.746, -10.752], [-3.066, 2.957, -10.754], [0.022, 2.918, -10.767], [-1.515, 5.855, -10.085], [-4.554, 5.849, -10.085], [1.523, 5.851, -10.088], [0.005, 5.865, -9.072], [-0.004, 0.084, -9.066], [-3.028, 5.871, -9.064], [-0.003, 2.923, -8.898], [-3.043, 8.707, -8.879], [-3.028, 2.891, -8.885], [-1.517, 8.749, -7.828], [1.515, 2.938, -7.824], [-1.515, 2.941, -7.82], [-3.036, 5.77, -7.057], [-3.039, 11.574, -7.057], [0.002, 5.77, -7.052], [-4.554, 4.571, -7.042], [1.517, 4.568, -7.034], [-1.516, 4.57, -7.032], [-1.514, 7.15, -6.915], [-4.561, 7.149, -6.915], [1.522, 7.151, -6.913], [-3.039, 5.96, -5.086], [0.001, 0.151, -5.085], [0.0, 5.961, -5.083], [-3.038, 8.578, -4.931], [0.0, 2.77, -4.931], [0.0, 8.578, -4.931], [-1.519, 7.369, -4.864], [-4.557, 7.369, -4.864], [-1.519, 1.561, -4.864], [-3.038, 4.38, -4.054], [-3.038, 10.188, -4.054], [0.0, 4.38, -4.054], [-1.519, 4.423, -3.02], [-4.557, 4.423, -3.02], [1.519, 4.423, -3.02], [-1.519, 7.234, -2.931], [-4.557, 7.234, -2.931], [1.519, 7.234, -2.931], [0.0, 7.276, -1.897], [-3.038, 7.276, -1.897], [0.0, 1.469, -1.897], [-1.519, 4.288, -1.087], [-1.519, 10.096, -1.087], [1.519, 4.288, -1.087], [0.0, 3.079, -1.02], [-3.038, 3.079, -1.02], [-3.038, 8.886, -1.02], [0.0, 5.69, -0.913], [-3.038, 5.69, -0.913], [-3.038, 11.498, -0.913], [-1.519, 4.504, 0.913], [-4.557, 4.504, 0.913], [1.519, 4.504, 0.913], [-1.519, 7.116, 1.02], [-4.557, 7.116, 1.02], [1.519, 7.116, 1.02], [0.0, 5.907, 1.087], [-3.038, 5.907, 1.087], [0.0, 0.099, 1.087], [-1.519, 2.918, 1.897], [-1.519, 8.726, 1.897], [1.519, 2.918, 1.897], [0.0, 2.961, 2.931], [-3.038, 2.961, 2.931], [-3.038, 8.769, 2.931], [0.0, 5.772, 3.02], [-3.038, 5.772, 3.02], [-3.038, 11.58, 3.02], [1.519, 5.814, 4.054], [-1.519, 5.814, 4.054], [-4.557, 5.814, 4.054], [0.0, 2.826, 4.864], [0.0, 8.634, 4.864], [-3.038, 8.634, 4.864], [-4.557, 7.424, 4.931], [-1.519, 1.616, 4.931], [-1.519, 7.424, 4.931], [1.52, 4.234, 5.086], [-1.519, 4.234, 5.083], [-1.519, 10.044, 5.085], [-3.039, 3.043, 6.914], [-3.035, 8.851, 6.917], [-0.004, 3.041, 6.917], [-0.003, 5.624, 7.036], [-3.037, 5.623, 7.039], [-3.041, 11.428, 7.047], [-1.52, 4.425, 7.052], [1.516, 4.424, 7.056], [-4.557, 4.426, 7.056], [-0.004, 7.255, 7.822], [-3.033, 7.255, 7.826], [-0.001, 1.445, 7.83], [1.509, 7.301, 8.887], [-4.552, 7.292, 8.881], [-1.515, 7.27, 8.9], [1.511, 4.319, 9.064], [-1.512, 10.106, 9.066], [-1.522, 4.325, 9.072], [-3.039, 4.347, 10.092], [-0.002, 4.341, 10.086], [-3.039, 10.155, 10.086], [-1.538, 7.279, 10.769], [1.548, 7.239, 10.755], [-4.57, 7.259, 10.753], [0.008, 0.189, 10.962], [-3.042, 5.972, 11.066], [0.0, 5.969, 11.07], [-0.002, 2.738, 11.088], [-3.05, 8.526, 11.053], [0.002, 8.532, 11.094], [0.318, 5.725, 13.473], [-3.029, 2.994, 13.575], [-3.366, 5.949, 13.568], [-0.026, 2.623, 13.666], [-3.018, 8.972, 13.853], [-6.084, 5.824, 13.984], [-1.436, 7.123, 14.831], [-1.443, 4.506, 14.916], [1.33, 4.313, 15.287], [1.33, 7.222, 15.263], [-4.444, 4.433, 15.329], [-4.532, 7.384, 15.404], [-3.154, 11.582, 16.675], [-0.272, 8.492, 16.803], [-2.821, 5.916, 16.749], [-0.187, 3.069, 16.865], [-0.107, 5.794, 16.805], [-2.978, 8.745, 16.745], [-1.744, 4.357, 18.453], [-4.54, 7.324, 18.086], [-4.559, 4.426, 18.234], [-1.581, 1.516, 18.355], [-1.681, 7.23, 18.55], [1.59, 4.282, 18.191], [-3.292, 8.624, 19.883], [0.006, 5.692, 19.674], [0.018, 2.916, 19.765], [-3.194, 5.824, 19.93], [-3.182, 3.045, 20.019], [-5.962, 5.922, 19.812], [-1.726, 10.265, 21.502], [1.542, 7.316, 21.142], [1.37, 4.306, 21.46], [-1.599, 7.22, 21.338], [-4.718, 7.227, 21.609], [-1.432, 4.381, 21.242]]}, "structure_relaxed_in_r2scan": {"lattice_angstrom": [[3.038, 5.808, 0.0], [-6.077, 5.808, 0.0], [-1.656, -1.427, 39.68]], "species": ["Ni", "Ni", "In", "In", "In", "In", "Ni", "Ni", "Ni", "Ni", "Ni", "Ni", "Ni", "In", "In", "In", "In", "In", "O", "O", "O", "O", "O", "O", "Ga", "Ga", "Ga", "Ga", "Ga", "Ga", "O", "O", "O", "O", "O", "O", "Ga", "Ga", "Ga", "Ga", "Ga", "Ga", "O", "O", "O", "O", "O", "O", "O", "O", "O", "O", "O", "O", "Ga", "Ga", "Ga", "Ga", "Ga", "Ga", "O", "O", "O", "O", "O", "O", "Ga", "Ga", "Ga", "Ga", "Ga", "Ga", "O", "O", "O", "O", "O", "O", "O", "O", "O", "O", "O", "O", "Ga", "Ga", "Ga", "Ga", "Ga", "Ga", "O", "O", "O", "O", "O", "O", "Ga", "Ga", "Ga", "Ga", "Ga", "Ga", "O", "O", "O", "O", "O", "O", "O", "O", "O", "O", "O", "O", "Ga", "Ga", "Ga", "Ga", "Ga", "Ga", "O", "O", "O", "O", "O", "O", "Ga", "Ga", "Ga", "Ga", "Ga", "Ga", "O", "O", "O", "O", "O", "O", "In", "In", "In", "In", "In", "Ni", "Ni", "Ni", "Ni", "Ni", "Ni", "Ni", "In", "In", "In", "In", "Ni", "Ni", "Ni", "Ni", "Ni", "Ni", "Ni", "Ni", "In", "In", "Ni", "Ni", "In", "In", "Ni", "Ni", "Ni", "Ni", "Ni", "Ni"], "cartesian_positions_angstrom": [[-4.611, 7.259, -16.732], [-1.398, 4.402, -16.795], [-1.344, 7.121, -16.851], [1.316, 4.287, -16.734], [-1.254, 1.678, -16.792], [-4.458, 4.415, -16.664], [-3.064, 8.607, -15.393], [-0.092, -0.036, -15.305], [-2.859, 2.97, -15.317], [-2.883, 5.882, -15.281], [-0.065, 5.696, -14.917], [-0.049, 3.049, -14.843], [-1.496, 10.154, -13.928], [-4.569, 7.021, -13.788], [-1.475, 7.56, -13.656], [1.852, 4.258, -13.553], [1.502, 7.215, -13.572], [-1.811, 4.446, -13.502], [-1.518, 7.463, -11.05], [-1.508, 1.662, -11.062], [-4.553, 7.48, -11.031], [-1.496, 4.24, -11.036], [1.513, 4.237, -11.028], [-1.526, 10.027, -10.918], [-3.022, 8.764, -10.793], [-3.061, 2.976, -10.808], [0.016, 2.934, -10.778], [-1.513, 5.863, -10.074], [-4.554, 5.866, -10.07], [1.522, 5.862, -10.074], [0.005, 5.867, -9.024], [-0.005, 0.084, -9.019], [-3.027, 5.877, -9.021], [0.0, 2.926, -8.876], [-3.045, 8.718, -8.876], [-3.025, 2.902, -8.889], [-1.513, 8.752, -7.855], [1.52, 2.943, -7.832], [-1.519, 2.942, -7.834], [-3.035, 5.764, -7.064], [-3.037, 11.568, -7.063], [0.0, 5.764, -7.061], [-4.554, 4.558, -6.992], [1.519, 4.559, -6.978], [-1.518, 4.558, -6.98], [-1.515, 7.162, -6.881], [-4.558, 7.156, -6.876], [1.52, 7.157, -6.875], [-3.037, 5.967, -5.049], [0.002, 0.159, -5.048], [-0.0, 5.968, -5.046], [-3.038, 8.578, -4.931], [0.0, 2.77, -4.931], [0.0, 8.578, -4.931], [-1.519, 7.369, -4.864], [-4.557, 7.369, -4.864], [-1.519, 1.561, -4.864], [-3.038, 4.38, -4.054], [-3.038, 10.188, -4.054], [0.0, 4.38, -4.054], [-1.519, 4.423, -3.02], [-4.557, 4.423, -3.02], [1.519, 4.423, -3.02], [-1.519, 7.234, -2.931], [-4.557, 7.234, -2.931], [1.519, 7.234, -2.931], [0.0, 7.276, -1.897], [-3.038, 7.276, -1.897], [0.0, 1.469, -1.897], [-1.519, 4.288, -1.087], [-1.519, 10.096, -1.087], [1.519, 4.288, -1.087], [0.0, 3.079, -1.02], [-3.038, 3.079, -1.02], [-3.038, 8.886, -1.02], [0.0, 5.69, -0.913], [-3.038, 5.69, -0.913], [-3.038, 11.498, -0.913], [-1.519, 4.504, 0.913], [-4.557, 4.504, 0.913], [1.519, 4.504, 0.913], [-1.519, 7.116, 1.02], [-4.557, 7.116, 1.02], [1.519, 7.116, 1.02], [0.0, 5.907, 1.087], [-3.038, 5.907, 1.087], [0.0, 0.099, 1.087], [-1.519, 2.918, 1.897], [-1.519, 8.726, 1.897], [1.519, 2.918, 1.897], [0.0, 2.961, 2.931], [-3.038, 2.961, 2.931], [-3.038, 8.769, 2.931], [0.0, 5.772, 3.02], [-3.038, 5.772, 3.02], [-3.038, 11.58, 3.02], [1.519, 5.814, 4.054], [-1.519, 5.814, 4.054], [-4.557, 5.814, 4.054], [0.0, 2.826, 4.864], [0.0, 8.634, 4.864], [-3.038, 8.634, 4.864], [-4.557, 7.424, 4.931], [-1.519, 1.616, 4.931], [-1.519, 7.424, 4.931], [1.518, 4.227, 5.049], [-1.519, 4.226, 5.046], [-1.521, 10.036, 5.048], [-3.039, 3.038, 6.875], [-3.038, 8.847, 6.876], [-0.004, 3.035, 6.881], [-0.001, 5.638, 6.978], [-3.039, 5.636, 6.977], [-3.041, 11.445, 6.99], [-1.52, 4.432, 7.061], [1.516, 4.432, 7.065], [-4.559, 4.434, 7.062], [0.0, 7.253, 7.832], [-3.038, 7.252, 7.83], [-0.005, 1.443, 7.852], [1.506, 7.294, 8.886], [-4.55, 7.286, 8.874], [-1.519, 7.27, 8.874], [1.508, 4.32, 9.021], [-1.515, 10.112, 9.019], [-1.524, 4.329, 9.023], [-3.041, 4.334, 10.074], [-0.006, 4.333, 10.074], [-3.041, 10.139, 10.071], [-1.535, 7.261, 10.776], [1.542, 7.219, 10.803], [-4.573, 7.24, 10.789], [0.008, 0.17, 10.921], [-3.032, 5.959, 11.03], [-0.021, 5.957, 11.036], [-0.001, 2.731, 11.049], [-3.042, 8.524, 11.031], [-0.01, 8.532, 11.058], [0.295, 5.75, 13.505], [-3.015, 2.978, 13.572], [-3.364, 5.936, 13.553], [-0.039, 2.635, 13.656], [-3.023, 8.982, 13.781], [-6.094, 5.848, 13.926], [-1.47, 7.15, 14.846], [-1.449, 4.497, 14.918], [1.371, 4.309, 15.28], [1.348, 7.225, 15.32], [-4.46, 4.417, 15.301], [-4.525, 7.394, 15.39], [-3.13, 11.584, 16.663], [-0.26, 8.514, 16.794], [-2.832, 5.902, 16.735], [-0.168, 3.071, 16.854], [-0.116, 5.789, 16.794], [-2.978, 8.739, 16.731], [-1.724, 4.358, 18.432], [-4.52, 7.326, 18.095], [-4.573, 4.418, 18.226], [-1.584, 1.508, 18.328], [-1.684, 7.241, 18.532], [1.595, 4.302, 18.194], [-3.274, 8.644, 19.883], [-0.0, 5.707, 19.678], [0.024, 2.926, 19.763], [-3.195, 5.833, 19.918], [-3.17, 3.051, 20.003], [-5.973, 5.924, 19.798], [-1.722, 10.268, 21.487], [1.553, 7.326, 21.149], [1.399, 4.34, 21.457], [-1.587, 7.25, 21.351], [-4.728, 7.243, 21.587], [-1.448, 4.403, 21.249]]}}], "notes_on_the_results": {"notes": ["at electron barriers under 0.31 eV the Fermi level is inside r²SCAN's own conduction band, whose electrons may hold the barrier up", "the valence edge is the highest level on the k-mesh, without spin–orbit coupling, so the gap and the hole barrier may be a little over this method's converged values"]}, "run_times": ["structure search with the learned potential PET-MAD, 2 runs (173 to 174 atoms): 751 to 868 s each on 16 vCPUs (AMD EPYC).", "r²SCAN relaxation, 2 runs (173 to 174 atoms): 170 to 225 s each on 16 vCPUs (AMD EPYC, Intel Xeon).", "r²SCAN single point (173 atoms): 1,055 s on 16 vCPUs (AMD EPYC).", "r²SCAN single point (174 atoms): 234 s on 16 vCPUs (Intel Xeon)."]}